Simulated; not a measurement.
{"material": "amorphous Al₅₀Ca₅₀ oxide", "family": "silicate glasses and oxynitrides", "design": {"base": "Al", "second": "Ca", "second_percent": 50, "third": null, "third_percent": 0, "fourth": null, "fourth_percent": 0, "nitrogen": 0}, "nominal_atomic_percent": {"Al": 22.22, "Ca": 22.22, "O": 55.56}, "method": "One cell of this glass, which learned potentials quenched from the melt and DFT then relaxed. One cell's values scatter about the glass's. Springs kept the hot anions from pairing. So fast a quench leaves more disorder than a real glass has, and the composition may really crystallise or unmix. VASP then calculated the cells in r²SCAN+rVV10 at one k-point, without spin. A cell counts as relaxed if no force is over 0.15 eV/Å. A learned potential proposes how the ions follow a strain or a field, and directions in which it slides are pinned. That can leave one cell's modulus a fifth too high. The moduli are Voigt's averages, an upper bound. Neighbours are counted within 1.32 times the cation's usual distance to its three nearest anions, and their means are over the cations. The mean bond length averages each kind of bond's median. The formation energy is from the elements' crystals and molecules, whose runs had their own cutoff and k-meshes, with no correction. The electrons' responses are plain r²SCAN's. The spectrum is of independent electrons on a finer mesh, with the empty bands raised by HSE06's shift. Tauc's line is fitted where α is 30,000 to 200,000 per cm, and no gap is given where it ends well below the cells' lowest transitions. The index is at 633 nm, from ε∞ in a finite field, with that spectrum's dispersion.", "check_against_measurements": {"summary": "Against measurements on dense films and bulk glasses of oxides and oxynitrides, this method's mean error, and its root-mean-square error in a change, were: density 1% low and 5% (45 cases); Young's modulus 18% low and 21% (29 cases); index 1% high and 3% (34 cases); dielectric constant κ 3% low and 37% (76 cases); Tauc gap 13% low and 23% (31 cases, and 1 with no value). Over amorphous materials of all sorts, they were 1% high and 2% for 50 bond lengths, and 1% high and 13% for 53 coordination numbers. No formation energy or thermal conductivity was compared.", "properties": {"density": {"bar": "met", "least_change_taken_as_resolved": "12%"}, "Young's modulus": {"bar": "missed, with an error in a change of 21% (23% among films), against a bar of 11% and 64% for predicting no change", "least_change_taken_as_resolved": "26%"}, "refractive index": {"bar": "missed, with an error in a change of 4.1% among films, against a bar of 3.5% and 19% for predicting no change", "least_change_taken_as_resolved": "7%"}, "dielectric constant κ": {"bar": "missed, with an error in a change of 37% (45% among films), against a bar of 15% and 90% for predicting no change", "least_change_taken_as_resolved": "45%"}, "Tauc gap": {"bar": "missed, with an error in a change of 23%, against a bar of 9% and 39% for predicting no change", "least_change_taken_as_resolved": "26%"}, "mean bond length": {"bar": "missed, with an error in a change of 2.7% among films, against a bar of 2% and 22% for predicting no change", "least_change_taken_as_resolved": "4%"}, "mean coordination number": {"bar": "missed, with an error in a change of 13% (15% among films), against a bar of 10% and 69% for predicting no change", "least_change_taken_as_resolved": "17%"}}}, "atoms_in_the_cell": {"Al": 22, "Ca": 22, "O": 55}, "density_g_per_cm3": 2.993, "youngs_modulus_gpa": 92.759, "mean_coordination": 5.045, "mean_bond_length_angstrom": 2.123, "formation_energy_ev_per_atom": -3.262, "bulk_modulus_gpa": 77.537, "shear_modulus_gpa": 35.66, "failures": [], "structure_from_the_learned_potential": {"cubic_cell_side_angstrom": 10.931, "positions_angstrom": {"Al": [[1.084, 4.112, 9.424], [1.811, 10.016, 7.492], [2.442, 6.76, 7.079], [2.108, 2.7, 4.023], [6.775, 3.849, 3.826], [1.256, 5.939, 4.441], [9.052, 5.562, 5.043], [6.514, 3.2, 8.5], [4.67, 7.845, 0.039], [9.129, 9.681, 9.153], [0.801, 4.178, 6.514], [0.53, 0.866, 9.866], [3.893, 4.952, 9.572], [4.322, 0.242, 5.635], [8.513, 3.824, 6.733], [7.405, 1.093, 2.259], [7.954, 8.07, 0.588], [7.256, 9.185, 6.654], [7.156, 6.719, 3.139], [9.021, 10.248, 4.3], [10.222, 7.012, 10.105], [5.307, 1.942, 0.179]], "Ca": [[3.683, 1.493, 8.51], [4.082, 3.637, 6.32], [9.942, 10.644, 1.393], [1.908, 2.42, 0.955], [5.833, 9.42, 2.756], [9.793, 2.647, 3.754], [10.052, 1.076, 6.981], [6.368, 10.315, 10.051], [4.575, 1.65, 3.011], [4.272, 4.98, 2.493], [1.93, 6.452, 0.708], [8.775, 2.335, 10.103], [1.367, 10.666, 4.321], [10.686, 8.086, 6.471], [10.493, 7.639, 2.816], [4.468, 8.553, 7.529], [6.761, 5.029, 0.406], [7.782, 6.188, 8.369], [3.295, 7.948, 3.741], [2.747, 10.08, 10.901], [7.056, 1.259, 5.866], [5.778, 6.228, 5.696]], "O": [[9.127, 0.921, 4.99], [4.693, 6.07, 10.756], [6.236, 8.353, 0.613], [5.491, 7.22, 3.345], [1.781, 4.118, 5.007], [8.21, 3.942, 4.894], [7.798, 10.489, 3.02], [5.953, 10.153, 5.904], [0.517, 10.344, 6.401], [6.766, 2.106, 3.564], [4.048, 10.371, 3.947], [10.456, 5.563, 4.029], [7.154, 5.042, 2.588], [1.124, 7.786, 4.518], [9.195, 5.517, 6.793], [7.596, 4.137, 9.587], [4.471, 9.079, 9.703], [0.073, 7.689, 0.596], [1.893, 8.297, 7.728], [8.514, 9.584, 10.82], [3.119, 1.631, 4.975], [3.385, 8.232, 1.181], [6.705, 4.397, 7.099], [2.228, 6.006, 2.915], [9.933, 0.324, 9.251], [0.931, 0.345, 0.534], [5.413, 3.361, 1.145], [1.019, 5.954, 6.405], [3.41, 6.008, 8.292], [5.22, 4.27, 4.466], [10.436, 9.827, 3.363], [8.262, 7.72, 2.247], [6.538, 7.7, 7.251], [0.297, 2.617, 10.015], [7.739, 10.03, 8.153], [3.671, 7.056, 5.847], [0.811, 1.784, 3.332], [8.462, 6.723, 10.53], [2.475, 4.365, 10.516], [3.046, 3.144, 2.642], [5.978, 0.617, 1.296], [8.803, 1.747, 1.47], [3.698, 1.273, 10.836], [6.326, 1.685, 9.669], [0.14, 5.554, 9.653], [1.747, 3.581, 7.857], [4.741, 3.602, 8.821], [9.923, 8.174, 8.753], [8.087, 2.34, 7.638], [1.776, 0.163, 8.89], [7.811, 6.679, 4.725], [8.696, 9.174, 5.649], [10.29, 3.228, 6.317], [5.042, 1.656, 6.64], [3.377, 10.46, 6.907]]}}, "structure_relaxed_by_dft": {"cubic_cell_side_angstrom": 10.933, "positions_angstrom": {"Al": [[1.09, 4.118, 9.438], [1.807, 10.027, 7.495], [2.446, 6.757, 7.093], [2.114, 2.71, 4.027], [6.776, 3.845, 3.826], [1.266, 5.942, 4.451], [9.055, 5.558, 5.047], [6.506, 3.186, 8.494], [4.677, 7.837, 0.035], [9.13, 9.693, 9.15], [0.806, 4.179, 6.526], [0.533, 0.874, 9.869], [3.898, 4.953, 9.582], [4.32, 0.247, 5.631], [8.508, 3.821, 6.741], [7.408, 1.091, 2.262], [7.957, 8.077, 0.579], [7.251, 9.187, 6.654], [7.168, 6.725, 3.135], [9.024, 10.249, 4.304], [10.226, 7.025, 10.098], [5.308, 1.935, 0.178]], "Ca": [[3.692, 1.479, 8.512], [4.098, 3.635, 6.311], [9.944, 10.636, 1.395], [1.897, 2.418, 0.967], [5.827, 9.428, 2.743], [9.796, 2.644, 3.755], [10.047, 1.082, 6.986], [6.364, 10.31, 10.054], [4.569, 1.647, 2.992], [4.271, 4.979, 2.472], [1.915, 6.462, 0.706], [8.764, 2.31, 10.1], [1.364, 10.671, 4.33], [10.689, 8.092, 6.473], [10.499, 7.64, 2.825], [4.464, 8.558, 7.527], [6.783, 5.017, 0.41], [7.753, 6.177, 8.368], [3.297, 7.946, 3.742], [2.739, 10.074, 10.899], [7.057, 1.25, 5.864], [5.778, 6.242, 5.676]], "O": [[9.131, 0.925, 4.988], [4.72, 6.058, 10.765], [6.238, 8.362, 0.611], [5.5, 7.227, 3.34], [1.785, 4.125, 5.012], [8.21, 3.936, 4.898], [7.795, 10.489, 3.029], [5.943, 10.149, 5.9], [0.511, 10.358, 6.404], [6.761, 2.102, 3.565], [4.042, 10.374, 3.939], [10.465, 5.56, 4.039], [7.167, 5.042, 2.594], [1.127, 7.79, 4.525], [9.182, 5.516, 6.802], [7.595, 4.12, 9.584], [4.467, 9.074, 9.701], [0.061, 7.712, 0.597], [1.899, 8.306, 7.716], [8.511, 9.595, 10.815], [3.126, 1.634, 4.975], [3.387, 8.223, 1.176], [6.696, 4.39, 7.095], [2.226, 6.006, 2.916], [9.937, 0.332, 9.247], [0.927, 0.347, 0.539], [5.43, 3.354, 1.145], [1.025, 5.956, 6.415], [3.422, 6.037, 8.322], [5.219, 4.276, 4.457], [10.441, 9.827, 3.37], [8.273, 7.725, 2.238], [6.529, 7.701, 7.245], [0.299, 2.625, 10.023], [7.736, 10.035, 8.151], [3.664, 7.031, 5.842], [0.814, 1.79, 3.341], [8.466, 6.734, 10.514], [2.482, 4.372, 10.532], [3.051, 3.146, 2.641], [5.987, 0.615, 1.292], [8.809, 1.745, 1.472], [3.692, 1.271, 10.856], [6.309, 1.672, 9.66], [0.161, 5.569, 9.676], [1.76, 3.592, 7.87], [4.735, 3.597, 8.828], [9.939, 8.193, 8.75], [8.074, 2.329, 7.633], [1.783, 0.164, 8.896], [7.817, 6.679, 4.723], [8.698, 9.177, 5.654], [10.29, 3.234, 6.337], [5.05, 1.658, 6.64], [3.375, 10.467, 6.907]]}}, "run_times": ["melt and quench on the learned potential PET-MAD-S 1.6 (with VASP's single points, to correct its pressure), 6 runs (99 atoms): 4,190 to 4,782 s each on 4 vCPUs (AMD EPYC, Intel Xeon).", "r²SCAN+rVV10 relaxation in VASP, 6 runs (99 atoms): 331 to 634 s each on 16 vCPUs (AMD EPYC, Intel Xeon).", "r²SCAN response to a field in VASP, 4 runs (99 atoms): 925 to 1,681 s each on 16 vCPUs (AMD EPYC, Intel Xeon).", "r²SCAN+rVV10 force constants in VASP, 4 runs (99 atoms): 485 to 821 s each on 16 vCPUs (AMD EPYC, Intel Xeon).", "r²SCAN+rVV10 elastic constants in VASP, 6 runs (99 atoms): 1,034 to 1,392 s each on 16 vCPUs (AMD EPYC, Intel Xeon).", "HSE06 levels in VASP, 4 runs (99 atoms): 122 to 273 s each on 16 vCPUs (AMD EPYC, Intel Xeon).", "r²SCAN optical spectrum in VASP, 4 runs (99 atoms): 577 to 726 s each on 16 vCPUs (AMD EPYC, Intel Xeon)."]}